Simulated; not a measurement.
{"formula": "NbVF6", "space_group": "P-1", "property": "relaxed structure and formation energy", "method": {"name": "r²SCAN+U (U = 1 eV on V)", "program": "dft", "known_error": "On oxides and halides with a U in our tests, it missed measured formation enthalpies by 0.03 eV per atom and volumes by 1% on average. Its competing phases and elements may have used any of our builds. Put on one zero, their energies agreed within 0.13 meV per atom in nine of ten, but about one magnetic run in fifty ended in another state."}, "notes": ["DFT took every step of the relaxation. No distortion of lower symmetry was looked for, except any that an order of spins or orbitals brings, so the crystal may be unstable against one.", "The hull is built from a list of measured and predicted phases of these elements, in the same method. Most of those were relaxed by a learned potential and then loosely by DFT, which in a few left the potential's cell as it was.", "The energies of the metals with a U, and of O₂, F₂ and Cl₂, each have a shift that is fitted to measured formation enthalpies.", "In our tests on fluorides of Cr and Co, the method favoured the metal's higher valence by about 0.2 eV per metal atom, which bears on the energy above the hull.", "A label such as F1 counts that element's sites, in the structure's order.", "The formation energy is relative to bcc Nb, V's fitted energy and F₂'s fitted energy.", "r²SCAN+U can choose the wrong magnetic order, or give one to a crystal that really has none."], "caution": "Some of these results are doubtful; see the notes after them.", "values": {"formation_energy_eV_per_atom": -3.181, "energy_above_hull_meV_per_atom": 5, "band_gap_eV": 0.54, "gap_is_direct": false, "least_direct_gap_eV": 0.61, "density_g_per_cm3": 3.7, "volume_Å3_per_atom": 14.47, "magnetic_order": "ferromagnetic", "kind_of_order_is_decided_in_this_method": true, "net_moment_μB_per_formula_unit": 4.0, "dimensions_of_bonding": 3, "is_polar": false, "nearest_neighbours_Å": {"Nb–F": 1.98, "V–F": 2.05}, "neighbours": {"Nb": "6 F (2 at 1.98, 2 at 1.99 and 2 at 2.01 Å) [NbF₆ octahedron, angles 86 to 94°]", "V": "6 F (2 at 2.05 and 4 at 2.06 Å) [VF₆ octahedron]", "F1": "1 Nb at 1.98 Å and 1 V at 2.06 Å (Nb–F–V 150°)", "F2": "1 Nb at 1.99 Å and 1 V at 2.06 Å (Nb–F–V 150°)", "F3": "1 Nb at 2.01 Å and 1 V at 2.05 Å (Nb–F–V 141°)"}, "shortest_distances_of_other_pairs_Å": {"Nb–V": 3.83}, "lowest_mixture_of_other_formulas": [{"formula": "NbVF7", "space_group": "Cmcm", "share_of_atoms": 0.675, "formation_energy_eV_per_atom": -3.265, "structure_is_from": "our own calculations"}, {"formula": "Nb2F5", "space_group": "Im-3m", "share_of_atoms": 0.175, "formation_energy_eV_per_atom": -3.037, "structure_is_from": "the Materials Project"}, {"formula": "VF2", "space_group": "P4_2/mnm", "share_of_atoms": 0.15, "formation_energy_eV_per_atom": -2.998, "structure_is_from": "the Materials Project"}], "energy_above_that_mixture_meV_per_atom": 5}, "structure": {"cell": {"a": 5.246, "b": 5.26, "c": 5.531, "alpha": 64.7, "beta": 63.33, "gamma": 61.99}, "sites": [["Nb", "1a", 0, 0, 0], ["V", "1h", 0.5, 0.5, 0.5], ["F", "2i", 0.1475, 0.3409, 0.768], ["F", "2i", 0.2276, 0.8491, 0.2682], ["F", "2i", 0.3723, 0.7545, 0.7575]], "relaxed_in": "r²SCAN+U (U = 1 eV on V)", "before_relaxation": {"source": "a calculated one from the Materials Project", "space_group": "R-3", "cell": {"a": 5.227, "c": 14.361}, "sites": [["Nb", "3a", 0, 0, 0], ["V", "3b", 0, 0, 0.5], ["F", "18f", 0.0015, 0.3835, 0.249]]}}, "notes_on_the_results": {"notes": ["The crystal's relaxation began in space group R-3 with 8 atoms in the primitive cell, and didn't keep that symmetry.", "Through its 6 F, Nb shares corners with 6 V. Through its 6 F, V shares corners with 6 Nb.", "Another structure of this formula, one from the Materials Project in space group R-3, lies 1 meV per atom above the crystal, which counts as a tie, and has nearly the same volume.", "The starting structure's symmetry leaves electrons in a partly filled degenerate level, so strains that split it were tried too, and led to this state.", "Occupations of the d shells' natural orbitals, out of 1 for each spin, with U = 1 eV on V: V, majority 0.98, 0.96, 0.95, 0.12, 0.11 and minority 0.10, 0.09, 0.03 × 3.", "The band gap is indirect, from a point near k = (0, 0.1, 0.14) to the zone-boundary point k = (0, 0.5, 0). Both edges of the gap belong to the majority spin. The least direct gap within one spin lies at a point near k = (0.5, 0.14, 0.63). Here k is in the reciprocal axes of the conventional cell.", "The crystal has moments on Nb, which has no U, and in our tests on such compounds the gap in r²SCAN+U was typically a third of HSE06's."]}, "run_times": {"relaxation_and_ground_state": ["r²SCAN+U single point, 9 runs (spin-polarised): from 7 s (8 atoms, 4×4×4 k-mesh) to 19 s (8 atoms, 7×7×7 k-mesh) on 4 vCPUs (AMD EPYC), summing to 1.9 min.", "r²SCAN+U single point, 41 runs (spin-polarised): from 6 s (8 atoms, 180 k-points, light settings) to 1.7 min (32 atoms, 128 k-points) on 16 vCPUs (AMD EPYC), summing to 15 min.", "r²SCAN+U search for the lowest filling of the orbitals, 2 runs (8 atoms, spin-polarised, light settings): 47 s (16 k-points) and 48 s (25 k-points) on 4 vCPUs.", "r²SCAN+U relaxation, 11 runs (spin-polarised): from 13 s (8 atoms, 162 k-points, 8 steps) to 2.1 min (32 atoms, 45 k-points, 13 steps) on 16 vCPUs (AMD EPYC), summing to 8.7 min.", "r²SCAN+U single point, 9 runs (8 atoms): from 8 s (162 k-points, light settings) to 22 s (400 k-points, spin-polarised, light settings) on 4 vCPUs, summing to 2.2 min.", "r²SCAN+U single point, 3 runs (spin-polarised): from 9 s (8 atoms, 8×8×8 k-mesh, light settings) to 17 s (8 atoms, 800 k-points) on 16 vCPUs (AMD EPYC), summing to 39 s.", "r²SCAN+U relaxation, 2 runs (8 atoms, spin-polarised): 17 s (5×5×5 k-mesh, 5 steps) and 54 s (7×7×7 k-mesh, 7 steps) on 16 vCPUs (AMD EPYC).", "r²SCAN+U single point with band energies, 2 runs (8 atoms, 7×7×7 k-mesh, spin-polarised): 14 s (bands at 67 k-points) and 15 s (bands at 487 k-points) on 16 vCPUs (AMD EPYC).", "Together these used 7.2 vCPU-hours."]}}